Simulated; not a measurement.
{"material": "amorphous SiO₂/largely crystalline HfO₂ with an oxide layer of 75% Tc and 25% Nb", "family": "dipole layers between amorphous silica and largely crystalline hafnia", "design": {"dopant": "Nb", "codopant": "Tc", "share": 75}, "added_cations_1e14_per_cm2": {"Nb": 1.81, "Tc": 5.44}, "method": "Learned potentials made this structure. NEP89 quenched the two films, and PET-MAD relaxed them, and then, with every mass set to 25 u, melted the middle of the stack at 5000 K, held it at 3200 K for 4.5 ps, cooled it to 1400 K in 9 ps and then to 100 K, and relaxed it. r²SCAN at 500 eV (PAW, Γ point, dipole correction) then relaxed it for up to 12 steps, towards 0.12 eV/Å. Atoms tagged 0 stayed where the potentials put them, and those tagged 2 moved as one body. The undoped stacks' and crystalline oxides' values were calculated beforehand in the DFT code, with the same PAW files. A threshold shift is the vacuum step of a blank, which is the same stack with a layer of HfO₂, less this stack's. In trials with Tc alone, no chain of bonds joined the silica to the hafnia in 8 of 11 cells. The shift of such a cell is that of two separate faces with the oxide between them, and not of a bonded gate stack.", "check_against_measurements": "This method missed its check: for six elements, differences between mean shifts were 0.32 V off, where 0.25 was allowed and predicting no change gives 0.44. That supports a large change's direction, and not its size. The other quantities are unchecked. No measured shift was compared for Nb. No measured shift was compared for Tc.", "limits": "There is no silicon channel, gate metal or fixed charge, and the layer was put at the interface by hand. The potentials have no explicit long-range electrostatics. PET-MAD's energies favour large dipoles more than r²SCAN's do, so it probably exaggerates differences between layers. The slab's free faces can set its gap. The melt's height is fixed by an assumed volume for each oxide, which the added thickness mostly repeats.", "note": "This is one small glass. Its step scatters from glass to glass by 0.6 to 1.2 V, depending on the layer, so only the mean of many is a prediction. A state's shares are as the DFT code divides it among the atoms, and another division would give other shares.", "zero_of_the_shifts": "The blank only adds HfO₂ to HfO₂, which should shift nothing, yet its vacuum step lies 0.26 ± 0.05 V from that of the stack with no layer, for an unknown cause. So the zero of these shifts is unsure by about that much, and those from the blank were mostly more negative than the measured ones.", "left_out_of_the_mean_because": "the gap was under 0.2 eV", "r2SCAN": {"vacuum_step_hafnia_less_silica_eV": 1.438, "slab_gap_eV": 0.056, "highest_filled_state_shares": {"Si": 0.0, "O": 0.91, "Hf": 0.06, "Tc": 0.03, "Nb": 0.0}, "lowest_empty_state_shares": {"Si": 0.02, "O": 0.5, "Hf": 0.0, "Tc": 0.48, "Nb": 0.0}, "threshold_shift_V": -2.911, "largest_force_left_eV_per_angstrom": 3.165, "dopants": {"Nb": {"effective_coordination_number": 4.03, "oxygen_bond_angstrom": 1.88, "share_of_its_oxygens_on_Si": 0.11, "share_of_its_oxygens_on_Hf": 0.56}, "Tc": {"effective_coordination_number": 3.92, "oxygen_bond_angstrom": 1.725, "share_of_its_oxygens_on_Si": 0.2, "share_of_its_oxygens_on_Hf": 0.24}}, "Si_O_Si_bridges": 45, "oxygens_on_one_Si": 6, "O_O_bonds": 0}, "structure_from_the_learned_potentials": {"cell_angstrom": [10.5, 10.5, 32.0], "elements": "Si Si O O O O O Si O O Si O O O Si O O O Si O O Si Si O O O O Si O O O O Si O Si O Si O Si O O O O O Si O Si Si Si O O Si Si O O O O O O Si O O O O O Si O Si Si O Si O O O O Hf O Hf Hf Hf O O O O O O Hf Hf Hf O O O Hf Hf Hf O O O O O Hf O O O O Hf Hf O O Hf O Hf O O O Hf Hf O O O Hf Hf O O Hf O Hf Hf O Hf O Hf O O O O O O O O O O O O O Tc O O O O O O O O Nb Tc O O O O O O O Tc O Tc O O O O O Tc Nb Tc O O O O", "tags": "0001110101000000110010010001101100011110110111111000000001011011000101102221221221121121121221121121222211112222121212121211112221221111111122221111111111111111111111111111111111", "positions_angstrom": [[7.484, 8.54, 6.323], [7.099, 0.85, 6.312], [1.597, 6.34, 5.981], [5.39, 0.232, 12.106], [1.208, 3.14, 13.455], [8.047, 9.84, 11.594], [4.735, 9.194, 8.99], [1.868, 8.964, 11.751], [6.748, 2.186, 5.445], [9.894, 1.12, 11.426], [2.865, 2.581, 6.448], [6.34, 3.605, 7.556], [8.898, 7.745, 6.37], [1.711, 3.65, 6.011], [1.023, 4.974, 6.622], [5.766, 0.5, 7.211], [2.835, 4.936, 12.457], [5.911, 5.566, 13.24], [5.43, 6.338, 6.087], [4.28, 2.982, 5.808], [7.24, 1.929, 11.614], [6.027, 9.98, 8.462], [9.657, 0.68, 8.142], [0.413, 3.459, 11.175], [5.428, 6.012, 7.702], [2.886, 7.628, 7.938], [1.308, 4.886, 8.224], [2.77, 3.512, 13.298], [1.406, 6.157, 10.512], [9.919, 5.189, 6.43], [6.633, 0.287, 9.7], [0.279, 5.485, 12.806], [6.574, 5.019, 8.339], [10.076, 2.051, 8.936], [5.82, 3.424, 6.015], [1.62, 1.407, 10.098], [6.796, 0.377, 11.303], [3.575, 2.306, 12.494], [1.667, 6.03, 12.124], [6.456, 7.503, 5.657], [2.747, 10.249, 12.273], [8.608, 4.072, 11.994], [7.07, 8.876, 7.871], [2.058, 7.564, 12.549], [8.218, 5.077, 10.767], [6.844, 4.699, 9.912], [10.383, 3.884, 12.728], [3.902, 0.844, 11.892], [9.546, 10.082, 10.995], [3.097, 2.569, 8.047], [2.08, 8.963, 5.852], [1.762, 10.338, 6.682], [2.645, 7.499, 6.333], [8.332, 1.097, 7.332], [2.472, 10.2, 8.126], [7.482, 9.965, 5.511], [10.321, 6.966, 8.381], [2.43, 8.783, 10.24], [4.007, 6.961, 5.644], [0.426, 5.756, 9.318], [0.519, 3.288, 16.994], [2.395, 1.121, 5.927], [9.55, 10.062, 9.341], [4.045, 1.087, 10.192], [0.201, 0.15, 7.011], [9.241, 6.435, 7.26], [7.943, 5.784, 7.951], [0.185, 2.098, 10.426], [3.154, 8.936, 8.86], [0.249, 9.197, 11.617], [2.891, 1.455, 9.188], [5.884, 4.93, 5.359], [5.598, 4.114, 24.625], [5.6, 7.614, 24.618], [8.125, 0.621, 24.819], [0.029, 7.617, 22.592], [8.122, 7.619, 24.816], [4.341, 0.614, 26.202], [5.406, 0.522, 22.524], [9.591, 4.116, 26.214], [2.871, 7.611, 24.809], [7.129, 7.16, 17.919], [1.794, 0.577, 21.118], [0.35, 0.627, 24.62], [3.482, 3.919, 17.791], [1.652, 5.84, 22.87], [4.342, 4.112, 26.207], [8.187, 2.407, 21.209], [5.083, 3.604, 19.143], [5.631, 2.366, 26.582], [1.417, 4.016, 20.947], [0.347, 4.114, 24.631], [9.591, 7.617, 26.203], [5.599, 7.698, 22.431], [10.469, 4.155, 22.465], [3.192, 2.36, 26.636], [9.44, 9.279, 22.463], [9.326, 0.705, 20.864], [0.383, 9.369, 26.565], [6.805, 2.394, 22.96], [1.759, 9.365, 25.098], [0.349, 7.613, 24.62], [2.875, 0.617, 24.811], [3.192, 9.362, 26.623], [4.607, 10.15, 17.623], [0.148, 0.619, 22.452], [5.522, 3.971, 22.454], [4.191, 9.402, 22.942], [8.441, 5.872, 26.635], [9.594, 0.618, 26.205], [5.602, 0.624, 24.623], [1.755, 2.364, 25.11], [9.561, 5.969, 22.721], [5.63, 9.365, 26.569], [6.305, 4.483, 17.449], [7.007, 5.867, 25.107], [2.694, 2.458, 21.278], [8.123, 4.118, 24.828], [9.535, 8.145, 19.978], [3.192, 5.867, 26.633], [2.828, 9.24, 21.478], [7.01, 9.369, 25.106], [1.479, 2.355, 22.985], [7.892, 0.922, 13.949], [7.986, 9.477, 20.92], [6.236, 5.818, 22.911], [4.34, 7.612, 26.197], [1.755, 5.862, 25.11], [8.444, 9.368, 26.634], [2.443, 5.862, 21.023], [0.381, 5.869, 26.581], [7.007, 2.368, 25.112], [1.469, 9.376, 23.028], [1.298, 6.14, 19.21], [3.949, 4.41, 21.149], [4.469, 10.179, 20.614], [3.945, 2.078, 19.737], [3.866, 7.322, 21.415], [6.796, 9.466, 22.931], [9.482, 2.315, 22.812], [8.443, 2.367, 26.641], [5.631, 5.866, 26.574], [0.383, 2.364, 26.584], [2.871, 4.113, 24.825], [4.883, 5.901, 19.152], [7.814, 2.468, 13.316], [6.435, 3.615, 20.694], [3.268, 3.694, 14.822], [9.421, 3.121, 13.902], [6.714, 0.747, 20.968], [7.799, 7.32, 14.176], [9.163, 4.058, 21.014], [6.135, 2.006, 18.44], [8.868, 2.601, 18.953], [5.597, 0.364, 19.114], [6.827, 6.923, 12.871], [4.722, 0.894, 14.873], [1.387, 7.758, 21.057], [7.922, 6.554, 11.392], [9.544, 5.087, 9.844], [2.703, 1.436, 16.611], [5.925, 9.07, 15.419], [6.564, 3.228, 14.082], [0.38, 7.653, 18.92], [6.839, 7.877, 20.964], [9.571, 2.248, 17.436], [4.852, 6.701, 16.413], [5.761, 8.172, 12.498], [3.203, 9.123, 15.27], [7.094, 9.832, 18.999], [10.052, 0.647, 17.448], [4.56, 9.975, 15.786], [2.46, 3.13, 16.505], [5.814, 6.147, 17.681], [10.14, 7.365, 17.454], [4.236, 2.22, 22.57], [8.357, 2.434, 16.293], [1.455, 8.926, 18.648]]}, "structure_after_r2SCAN": {"cell_angstrom": [10.5, 10.5, 32.0], "elements": "Si Si O O O O O Si O O Si O O O Si O O O Si O O Si Si O O O O Si O O O O Si O Si O Si O Si O O O O O Si O Si Si Si O O Si Si O O O O O O Si O O O O O Si O Si Si O Si O O O O Hf O Hf Hf Hf O O O O O O Hf Hf Hf O O O Hf Hf Hf O O O O O Hf O O O O Hf Hf O O Hf O Hf O O O Hf Hf O O O Hf Hf O O Hf O Hf Hf O Hf O Hf O O O O O O O O O O O O O Tc O O O O O O O O Nb Tc O O O O O O O Tc O Tc O O O O O Tc Nb Tc O O O O", "tags": "0001110101000000110010010001101100011110110111111000000001011011000101102221221221121121121221121121222211112222121212121211112221221111111122221111111111111111111111111111111111", "positions_angstrom": [[7.484, 8.54, 6.323], [7.099, 0.85, 6.312], [1.597, 6.34, 5.981], [5.497, 0.14, 12.058], [1.636, 3.21, 13.621], [8.101, 9.816, 11.545], [4.735, 9.194, 8.99], [1.92, 9.018, 11.752], [6.748, 2.186, 5.445], [9.946, 1.117, 11.397], [2.865, 2.581, 6.448], [6.34, 3.605, 7.556], [8.898, 7.745, 6.37], [1.711, 3.65, 6.011], [1.023, 4.974, 6.622], [5.766, 0.5, 7.211], [3.018, 5.047, 12.375], [5.988, 5.604, 13.033], [5.43, 6.338, 6.087], [4.28, 2.982, 5.808], [7.268, 1.932, 11.515], [6.027, 9.98, 8.462], [9.657, 0.68, 8.142], [0.436, 3.437, 11.314], [5.428, 6.012, 7.702], [2.886, 7.628, 7.938], [1.308, 4.886, 8.224], [3.17, 3.639, 13.241], [1.405, 6.167, 10.518], [9.919, 5.189, 6.43], [6.699, 0.279, 9.653], [0.486, 5.479, 12.88], [6.574, 5.019, 8.339], [10.076, 2.051, 8.936], [5.82, 3.424, 6.015], [1.668, 1.536, 10.072], [6.866, 0.382, 11.262], [3.762, 2.474, 12.253], [1.798, 6.09, 12.112], [6.456, 7.503, 5.657], [2.741, 10.317, 12.269], [8.372, 4.111, 11.92], [7.07, 8.876, 7.871], [2.138, 7.619, 12.55], [8.196, 5.089, 10.706], [6.795, 4.736, 9.896], [10.846, 3.856, 12.912], [4.031, 0.855, 12.092], [9.598, 10.082, 10.983], [3.097, 2.569, 8.047], [2.08, 8.963, 5.852], [1.762, 10.338, 6.682], [2.645, 7.499, 6.333], [8.332, 1.097, 7.332], [2.472, 10.2, 8.126], [7.482, 9.965, 5.511], [10.321, 6.966, 8.381], [2.449, 8.775, 10.241], [4.007, 6.961, 5.644], [0.429, 5.755, 9.328], [1.055, 3.355, 16.791], [2.395, 1.121, 5.927], [9.595, 10.053, 9.324], [4.082, 1.042, 10.278], [0.201, 0.15, 7.011], [9.241, 6.435, 7.26], [7.943, 5.784, 7.951], [0.21, 2.141, 10.43], [3.154, 8.936, 8.86], [0.297, 9.202, 11.597], [2.997, 1.476, 9.251], [5.884, 4.93, 5.359], [6.219, 4.19, 24.25], [6.221, 7.69, 24.243], [8.746, 0.697, 24.444], [0.626, 7.66, 22.256], [8.744, 7.695, 24.441], [4.962, 0.69, 25.827], [5.99, 0.569, 22.142], [10.212, 4.192, 25.839], [3.492, 7.687, 24.434], [6.99, 7.524, 17.021], [2.414, 0.689, 20.78], [0.972, 0.703, 24.246], [3.935, 4.028, 17.644], [2.264, 5.871, 22.483], [4.964, 4.188, 25.832], [8.782, 2.486, 20.919], [5.718, 3.706, 18.828], [6.252, 2.442, 26.207], [2.035, 4.089, 20.523], [0.968, 4.19, 24.256], [10.212, 7.693, 25.828], [6.215, 7.788, 22.029], [11.13, 4.208, 22.115], [3.813, 2.436, 26.262], [10.052, 9.29, 21.95], [9.926, 0.803, 20.509], [1.004, 9.445, 26.19], [7.43, 2.507, 22.595], [2.381, 9.441, 24.723], [0.97, 7.689, 24.245], [3.496, 0.693, 24.436], [3.814, 9.438, 26.248], [5.241, 10.47, 16.975], [0.776, 0.668, 22.076], [6.125, 4.063, 22.113], [4.811, 9.479, 22.506], [9.063, 5.948, 26.26], [10.216, 0.694, 25.83], [6.223, 0.7, 24.248], [2.376, 2.44, 24.736], [10.151, 6.003, 22.382], [6.252, 9.441, 26.194], [6.64, 4.702, 17.029], [7.628, 5.943, 24.732], [3.32, 2.537, 20.924], [8.744, 4.194, 24.453], [10.327, 8.411, 19.328], [3.814, 5.943, 26.258], [3.406, 9.286, 21.038], [7.631, 9.445, 24.731], [2.1, 2.476, 22.604], [8.214, 1.033, 13.737], [8.546, 9.608, 20.502], [6.833, 5.909, 22.52], [4.961, 7.688, 25.822], [2.376, 5.938, 24.735], [9.065, 9.444, 26.259], [3.032, 5.93, 20.605], [1.003, 5.945, 26.206], [7.628, 2.444, 24.738], [2.068, 9.434, 22.624], [1.896, 6.319, 18.734], [4.565, 4.485, 20.792], [5.104, 10.23, 20.176], [4.636, 2.136, 19.396], [4.445, 7.363, 21.074], [7.421, 9.561, 22.528], [10.113, 2.378, 22.47], [9.064, 2.443, 26.266], [6.252, 5.942, 26.199], [1.004, 2.44, 26.209], [3.493, 4.189, 24.45], [5.216, 6.093, 18.754], [7.986, 2.612, 13.153], [7.061, 3.73, 20.338], [3.856, 3.829, 14.675], [9.625, 3.252, 13.772], [7.319, 0.858, 20.571], [7.567, 7.668, 13.872], [9.793, 4.138, 20.667], [6.733, 2.152, 18.021], [9.406, 2.678, 18.667], [6.146, 0.502, 18.682], [6.754, 7.023, 12.564], [4.227, 0.9, 14.026], [1.92, 7.748, 20.69], [8.001, 6.634, 11.227], [9.565, 5.024, 9.816], [3.247, 1.535, 16.351], [5.308, 9.067, 14.664], [6.719, 3.206, 14.028], [1.271, 7.962, 18.513], [7.44, 7.986, 20.528], [10.226, 2.162, 17.271], [4.692, 6.537, 15.976], [5.598, 8.047, 11.879], [2.856, 9.486, 15.592], [7.642, 9.968, 18.574], [10.895, 0.646, 17.533], [4.35, 10.284, 15.386], [2.97, 3.252, 16.347], [5.878, 6.283, 17.145], [11.442, 8.064, 16.883], [4.861, 2.296, 22.206], [9.074, 2.071, 16.056], [2.579, 9.068, 18.756]]}, "run_times": ["melt and quench of 2 cells with the learned potential PET-MAD, 64 runs (178 atoms): 2,289 to 5,426 s each on 4 vCPUs (AMD EPYC, Intel Xeon).", "r²SCAN relaxation, 127 runs (178 atoms): 216 to 880 s each on 16 vCPUs (AMD EPYC, Intel Xeon).", "HSE06 single point, 4 runs (178 atoms): 954 to 1,669 s each on 16 vCPUs (AMD EPYC, Intel Xeon)."]}